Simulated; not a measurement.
{"formula": "Sr4MnSn3O12", "space_group": "Im-3m", "property": "electric field gradients and quadrupole couplings", "method": {"name": "r²SCAN+U (U = 1.7 eV on Mn)", "program": "dft", "known_error": "In our tests on 74 crystals, none a known magnet or with a U, 83 quadrupole couplings lay typically 10% from the measured ones, but small ones can be far off, and in four salts with nearly degenerate d orbitals Fe's Mössbauer splittings were mostly 1.6 to 3 times too large."}, "notes": ["The gradients are for atoms at rest. Vzz is the tensor's principal value of largest size. A coupling is the size of eQVzz/h, for the isotope's tabulated quadrupole moment Q (Stone, IAEA, INDC(NDS)-0833, 2021). A site's number counts its element's sites in the structure's order.", "Spin–orbit coupling is left out, which can move the gradients at and beside Sn. In our tests it moved some heavy elements' by next to nothing, and Bi's in Bi₂Se₃ by over half.", "The gradients are those of the magnetic state, whose order, uneven filling of the orbitals or slight distortion can give a site a gradient or an asymmetry that the structure's symmetry forbids. Where it makes a site's atoms differ, the largest is given. An NQR line leaves out the hyperfine field of that order, which would split it.", "The remaining notes are on the crystal's structure and ground state.", "In our tests on oxides, the gap in r²SCAN with a U missed measured ones by 0.5 eV on average, and was about as often too wide as too narrow.", "r²SCAN+U can choose the wrong magnetic order, or give one to a crystal that really has none."], "caution": "The crystal's structure or ground state is in some doubt; see the notes after the results.", "values": {"sites": {"Sr": {"Vzz_1e21_V_per_m2": -2.13, "asymmetry": 0.0, "isotope": "87Sr", "quadrupole_coupling_size_MHz": 15.7, "highest_NQR_line_MHz": 2.62}, "Mn": {"Vzz_1e21_V_per_m2": -0.007, "asymmetry": 0.1, "isotope": "55Mn", "quadrupole_coupling_size_MHz": 0.053, "highest_NQR_line_MHz": 0.016}, "Sn": {"Vzz_1e21_V_per_m2": 5.75, "asymmetry": 0.0}, "O1": {"Vzz_1e21_V_per_m2": 9.27, "asymmetry": 0.0, "Vzz_axis": "along ⟨100⟩ (towards a neighbouring Sn)", "isotope": "17O", "quadrupole_coupling_size_MHz": 5.74, "highest_NQR_line_MHz": 1.72}, "O2": {"Vzz_1e21_V_per_m2": 10.9, "asymmetry": 0.0, "Vzz_axis": "along ⟨100⟩ (along its bonds to Mn and Sn)", "isotope": "17O", "quadrupole_coupling_size_MHz": 6.74, "highest_NQR_line_MHz": 2.02}}}, "structure": {"cell": {"a": 7.995}, "sites": [["Sr", "8c", 0.25, 0.25, 0.25], ["Mn", "2a", 0, 0, 0], ["Sn", "6b", 0, 0.5, 0.5], ["O", "12d", 0.25, 0, 0.5], ["O", "12e", 0.2412, 0, 0]], "relaxed_in": "r²SCAN+U (U = 1.7 eV on Mn)", "starting_structure": "a calculated one from the Alexandria database"}, "ground_state": {"method": "r²SCAN+U", "program": "dft", "energy_above_hull_meV_per_atom": 48, "magnetic_order": "antiferromagnetic", "kind_of_order_is_decided_in_this_method": false}, "notes_on_the_results": {"notes": ["By Löwdin's projections, O1's p orbital along the axis of Vzz holds 1.54 electrons, and the two across it 1.78 each on average; O2's p orbital along the axis of Vzz holds 1.51 electrons, and the two across it 1.78 each on average. These counts move charge from anions to cations, so they compare only between sites with like neighbours, and to about 0.03 electron. In our tests such counts followed large changes of a gradient, but not always those of about 10%.", "The remaining notes are on the crystal's structure and ground state.", "The magnetic order is undecided, since the lowest states are too close to rank with confidence.", "The gap depends on the order: in r²SCAN+U and on the same k-points, another state, with a net moment of 3.0 μB per formula unit, has a gap that is 0.13 eV narrower."]}, "run_times": {"this_property": ["r²SCAN+U single point with electric field gradients (40 atoms, 108 k-points, spin-polarised): 34 s on 16 vCPUs (AMD EPYC).", "r²SCAN+U single point (40 atoms, 108 k-points, spin-polarised): 50 s on 16 vCPUs (AMD EPYC).", "Together these used 22 vCPU-minutes."]}}